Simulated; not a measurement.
{"formula": "LaIn2Bi3", "space_group": "Cmmm", "property": "Bader charges", "method": {"name": "r²SCAN+rVV10, with Bader's analysis of the density", "program": "our DFT code", "known_error": "In our tests on over 100 crystals, our DFT code's and VASP's mean charges of an element differed by 0.01 e in the median, and by about 0.3 e at most, in perchlorates, where our DFT code's match a calculation with all the electrons."}, "notes": ["Sites are numbered by element in the order of the structure's list, and are given only where an element's atoms differ by 0.05 e or more.", "A Bader charge is not an oxidation state: in a salt it's usually smaller, and in an alloy it also counts how the atoms share the space.", "Our own script averages the atoms' charges, and gives any maximum of the density on a bond between two like atoms of a non-metal or metalloid to those atoms.", "Electrons between the atoms, as in an electride, count as an atom's unless the density has a maximum there.", "The values leave out spin–orbit coupling."], "structure": {"cell": {"a": 4.874, "b": 15.152, "c": 9.851}, "sites": [["La", "4i", 0, 0.3522, 0], ["In", "2a", 0, 0, 0], ["In", "2d", 0, 0, 0.5], ["In", "4j", 0, 0.3303, 0.5], ["Bi", "4l", 0, 0.5, 0.2597], ["Bi", "8n", 0, 0.1677, 0.2448]], "relaxed_in": "r²SCAN+rVV10", "starting_structure": "a calculated one from the Alexandria database"}, "values": {"mean_charges_e": {"La": 1.28, "In": 0.15, "Bi": -0.52}, "charges_of_unlike_sites_e": {"In1": -0.26, "In2": 0.26, "In3": 0.3, "Bi1": -0.43, "Bi2": -0.57}, "mean_basin_volumes_Å3": {"La": 24.8, "In": 26.7, "Bi": 34.5}}, "ground_state": {"method": "r²SCAN+rVV10", "program": "our DFT code", "energy_above_hull_meV_per_atom": 130, "magnetic_order": "none"}, "run_times": {"this_property": ["Our DFT code, r²SCAN+rVV10 single point with Bader charges (12 atoms, 240 k-points): 22 s on 16 vCPUs (Intel Xeon)."]}}